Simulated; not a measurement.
{"formula": "Mg2OsH6", "space_group": "Fm-3m", "property": "Seebeck coefficient against doping and temperature", "of": {"carriers": "electrons"}, "method": {"name": "Boltzmann equation at a constant relaxation time, on HSE06's bands with spin–orbit coupling, as our own script fitted them to its levels and r²SCAN's", "program": "The DFT code and BoltzTraP2 26.3.1", "known_error": "In our only tests with gaps over 1 eV in r²SCAN, on three oxides and TiCoSb, whose gaps reach 2.2 eV, it fell short of all 14 measured coefficients, typically by a third."}, "notes": ["BoltzTraP2 interpolated the bands from 111 k-points that symmetry leaves distinct, and misses further points near the edges by about 1 meV.", "Each mass is that of one parabolic band with as many electrons and the same conductivity or Seebeck coefficient.", "While one sign of carrier conducts, the coefficient depends on how the relaxation time changes with energy, and not on its length. The second set of values has scattering in proportion to the density of states, which in doped crystals missed measurements by more, nearly always falling short, and sometimes had the wrong sign.", "Doping only moves the Fermi level in the static crystal's bands, which is crude at 10²¹ per cm³. Phonon drag and polarons are left out, and whether the crystal can be so doped or so heated isn't calculated.", "The remaining notes are on the crystal's structure and ground state.", "The gap in r²SCAN is typically 20 to 30% too narrow, by our tests.", "With spin–orbit coupling a gap in r²SCAN is usually too narrow, so it needn't be nearer the real one than the gap without."], "caution": "Some of these results are doubtful; see the notes after them.", "structure": {"cell": {"a": 6.644}, "sites": [["Mg", "8c", 0.25, 0.25, 0.25], ["Os", "4a", 0, 0, 0], ["H", "24e", 0.2534, 0, 0]], "relaxed_in": "r²SCAN", "starting_structure": "a calculated one from the Materials Project"}, "values": {"net_doping_per_cm3": [1e+18, 1e+19, 1e+20, 1e+21], "seebeck_coefficient_microvolt_per_K": {"300 K": [-618, -420, -227, -69], "600 K": [-703, -505, -309, -133], "900 K": [-759, -561, -364, -181]}, "seebeck_coefficient_with_scattering_by_density_of_states_microvolt_per_K": {"300 K": [-575, -378, -193, -42], "600 K": [-658, -460, -264, -81], "900 K": [-702, -504, -307, -118]}, "conductivity_over_relaxation_time_1e18_per_ohm_m_s": {"300 K": [0.038, 0.37, 3.7, 36], "600 K": [0.036, 0.36, 3.6, 35], "900 K": [0.034, 0.34, 3.4, 33]}, "fermi_level_above_the_conduction_band_bottom_eV": {"300 K": [-0.12, -0.06, 0.01, 0.14], "600 K": [-0.3, -0.18, -0.05, 0.12], "900 K": [-0.49, -0.31, -0.13, 0.08]}, "conductivity_mass_in_electron_masses": {"300 K": [0.75, 0.75, 0.76, 0.79], "600 K": [0.78, 0.78, 0.78, 0.81], "900 K": [0.82, 0.82, 0.83, 0.86]}, "seebeck_mass_in_electron_masses": {"300 K": [2.6, 2.6, 2.6, 2.4], "600 K": [2.5, 2.5, 2.5, 2.6], "900 K": [2.6, 2.6, 2.6, 2.7]}, "highest_power_factor_over_relaxation_time_1e10_W_per_m_K2_s": {"300 K": 22, "600 K": 61, "900 K": 110}, "doping_at_that_power_factor_per_cm3": {"300 K": 3e+20, "600 K": 1e+21, "900 K": 1e+21}, "seebeck_coefficient_at_that_power_factor_microvolt_per_K": {"300 K": -149, "600 K": -133, "900 K": -181}, "gap_of_these_bands_eV": 4.46}, "ground_state": {"method": "r²SCAN", "program": "dft", "energy_above_hull_meV_per_atom": 0, "magnetic_order": "none"}, "notes_on_the_results": {"notes": ["The bands are r²SCAN's, corrected by a fit to HSE06's own levels at 56 k-points. Near the edges the fit misses a point that is left out of it by about 1 meV, on average.", "The bands have a gap of 4.46 eV, against a gap of 3.67 eV in r²SCAN with spin–orbit coupling.", "Within 0.3 eV of their bottom, the conduction bands have minima at a point near k = (0.78, 0, 0) (6 valleys) and at L (4 valleys, 0.20 eV higher). Here k is in the reciprocal axes of the conventional cell. Valleys with a barrier of under 15 meV between them count as one.", "The highest power factor is sought among the dopings of 10¹⁷ to 10²¹ per cm³ that give the coefficient the carriers' own sign, and leave the Fermi level within 0.5 eV of the gap. At 600 and 900 K it is still rising at one of those limits."]}, "run_times": {"this_property": ["r²SCAN+SOC single point with band energies, 5 runs (9 atoms, 5×5×5 k-mesh): from 6 s (bands at 8 k-points) to 9 s (bands at 30 k-points) on 4 vCPUs, summing to 35 s.", "r²SCAN+SOC single point with band energies (9 atoms, 5×5×5 k-mesh, bands at 53 k-points): 6 s on 16 vCPUs (AMD EPYC).", "Gaussian-process model of a hybrid's correction to the bands, 3 runs: 1 to 2 s each on 4 vCPUs (AMD EPYC), summing to 4 s.", "HSE06+SOC single point with band energies, 2 runs (9 atoms, 4×4×4 k-mesh, light settings): 17 s (bands at 28 k-points) and 19 s (bands at 20 k-points) on 16 vCPUs (AMD EPYC).", "BoltzTraP2, band interpolation and Boltzmann transport (9 atoms, 5 bands, 111 irreducible k-points): 5 s on 4 vCPUs (AMD EPYC).", "BoltzTraP2, band interpolation and search for valleys (9 atoms, 5 bands, 111 irreducible k-points): 3 s on 4 vCPUs (AMD EPYC).", "Together these used 14 vCPU-minutes."]}}